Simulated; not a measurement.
{"subject": "HfS₂ with Nb on 4.17% of the Hf sites (6.2×10²⁰ cm⁻³)", "series": ["Dopants on 4.17% of the Hf sites of HfS₂ (6.2×10²⁰ cm⁻³)", "Nb on Hf in HfS₂"], "host": {"name": "HfS₂", "space_group": "P-3m1", "conventional_vectors_ang": {"a": [1.815, -3.144, 0.0], "b": [1.815, 3.144, 0.0], "c": [0.0, 0.0, 5.88]}, "about": "Its lattice was relaxed beforehand in our DFT code, with r²SCAN+rVV10. It's the bulk layered crystal, and not a monolayer. Where the cell has several layers, only one holds a dopant.", "conduction_edge_at": "L", "valence_edge_at": "a point 0.17 Å⁻¹ from Γ"}, "cell": {"about": "One neutral dopant in a periodic cell with the undoped lattice, so the dopants form an ordered array, all of them substitutional, with no pairs, clusters or compensating defects. It doesn't show whether so much can be dissolved, or how much of it would be active in a real sample. In particular, one neutral dopant can't form a negative DX centre by taking another's electron.", "formula": "Hf23S48Nb", "nearest_dopants_apart_ang": 11.8, "vectors_ang": [[0.0, 0.0, 11.76], [0.0, 12.576, 0.0], [-10.891, -6.288, 0.0]]}, "structure": {"method": "r²SCAN+rVV10 in VASP 6.6.1 (our patched build), on a k-mesh of 3×3×3, through Γ, with our own optimiser. PBEsol first relaxed 6 starts with no symmetry in a cell of 72 atoms: the dopant on its site, with its neighbours moved out or in, with a bond broken in either of two ways, and shaken. r²SCAN+rVV10 then relaxed the lowest few there, each with the symmetry that it nearly had, and the best once more with no symmetry and a bond stretched. A form with less symmetry is taken only if it's lower by about 0.03 eV. In r²SCAN+rVV10, a dopant whose valence differs from the replaced atom's began with a moment, and unless one is given lost it, or was lower without it. A hybrid's own relaxation, which wasn't run, might trap a carrier that this leaves free.", "site": "Hf site, beside 6 S", "point_group": "2/m", "keeps_the_site's_symmetry": false, "dopant's_move_ang": 0.0, "bonds_ang": ["S 2.478", "S 2.478", "S 2.529", "S 2.529", "S 2.529", "S 2.529"], "moment_bohr_magnetons": 1.0, "the_replaced_atom's_bonds_ang": ["S 2.539", "S 2.539", "S 2.539", "S 2.539", "S 2.539", "S 2.539"], "atoms_near_the_dopant_ang": ["Nb 0.000 0.000 0.000", "S 0.000 2.038 1.409", "S 0.000 -2.038 -1.409", "S 1.789 -1.045 1.450", "S -1.790 -1.046 1.450", "S 1.790 1.045 -1.450", "S -1.789 1.046 -1.450", "Hf -3.567 0.000 0.000", "Hf 3.567 0.000 0.000", "Hf 1.820 3.143 -0.025", "Hf -1.820 3.143 -0.025", "Hf 1.820 -3.143 0.025", "Hf -1.820 -3.143 0.025"], "other_forms": [{"energy_over_it_eV": 0.08, "site": "Hf site, beside 6 S", "point_group": "-3m", "keeps_the_site's_symmetry": true, "dopant's_move_ang": 0.0, "bonds_ang": ["S 2.510", "S 2.510", "S 2.510", "S 2.510", "S 2.510", "S 2.510"], "moment_bohr_magnetons": 1.0}], "notes": ["Another site or form lies close, and the other methods might prefer it."]}, "lattice_strain": {"method": "r²SCAN+rVV10 in VASP 6.6.1 (our patched build): the doped cell's stress, less the undoped cell's and corrected for the plane waves' cutoff and the forces left on its atoms, over the host's stiffness. This is the strain that would free the cell, to first order, averaged over the dopant's orientations. It includes the free carriers' own effect. The bands below are at the undoped lattice, and the gap's further change is the undoped host's under this strain, in r²SCAN+rVV10.", "known_error": "Against measured lattices, for 17 dopants in Si, Ge, diamond, GaAs, GaSb and two oxides, the median error in the strain over the dopants' density was 0.25 Å³, or 9%, with every sign right, which passed our check. In those oxides, Nb's in SrTiO₃ was 1% too large, and Sn's in In₂O₃ 37% too small. It has no layered host.", "mean_linear_strain_percent": -0.123, "by_axis_percent": {"across c": -0.18, "along c": -0.008}, "linear_strain_over_the_dopants'_density_ang3": -1.97, "gap's_further_change_eV": -0.013}, "bands": {"method": "Each method is a self-consistent run in VASP 6.6.1 (our patched build) on the structure above, with a Gaussian smearing of 0.08 eV and no spin–orbit coupling. Our own script unfolds its orbitals by projecting them on the host's Bloch states. A doped cell's band edge is where most of the weight of the host's edge state has gone, so the dopant's own states may lie in the gap beyond it. Where the dopant splits degenerate states, an edge or valley is the mean of those that fold onto one k-point of the cell. Changes are from the same cell with no dopant, and an edge's own shift is against the mean potential at the cores of the host's atoms beyond the dopant's neighbours. A share on an atom is that of the weight within all the atoms' spheres. Carriers count as free where over half of their orbital (or 35%, if that gives a whole number of them) lies on the host's few states nearest the edge, or nearly all on its nearest dozen, and the edge itself holds some. Two filled orbitals that share one such state evenly count as one. The plane waves reach 330 eV, with the PAW files Hf_pv, Nb_sv and S_GW. Levels are from the doped cell's valence edge, and their ranges are over the k-points that were run. The dopant's own are the states with over a quarter of their weight on it, within the energies that were looked at. For these levels, an edge that isn't well defined is taken as the undoped cell's, aligned by the potential at the cores, or, in a cell with no free carriers or partly filled band, as its lowest empty level, if that is higher.", "known_error": "Which of a dopant's carriers are bound, and its own levels, weren't checked against measurements, and one dopant in a cell can't be a mixture of charge states. Mo on 6.25% of In₂O₃'s In sites has no free electrons here in HSE06, though measured Mo-doped films have 2 to 5×10²⁰ cm⁻³. In our tests on F in ZnO and Al in Si, a cutoff of 620 eV with finer grids moved the meta-GGAs' change of gap, Fermi level and mass by at most 1%. For Al in 54 atoms of Si, a finer k-mesh moved HSE06's by 3%, 1% and under 1%. The array's shape matters. For 147 dopants in two shapes of cell, scaled to one concentration, r²SCAN's change of gap differed by a median of 0.012 eV (28% of it), and for one in ten by over 0.04 eV, or more than its own size. ", "r²SCAN, a meta-GGA": {"k_mesh": "4×4×4, shifted off Γ", "spin": "It was started with a moment, and the array's moments are all parallel. An edge's level is the two spins' mean.", "outcome": "It gives no free carriers.", "moment_bohr_magnetons": {"cell": 1.0, "in_the_dopant's_sphere": 0.61, "in_its_neighbours'": 0.02}, "undoped_gap_eV": 1.388, "conduction_edge": {"note": "It isn't well defined, since the dopant spreads its weight over levels that lie well apart.", "split_in_the_majority_spin_between": [{"shift_eV": -0.688, "weight_percent": 9}, {"shift_eV": -0.263, "weight_percent": 33}, {"shift_eV": 0.07, "weight_percent": 44}]}, "valence_edge": {"shift_eV": -0.006, "weight_kept_percent": 100, "on_the_dopant_percent": 0.1, "minority_spin_over_majority_eV": 0.003}, "gap_between_the_cell's_filled_and_empty_bands_at_the_k_points_run_eV": 0.306, "impurity_bands_in_the_gap": [{"spin": "majority", "mean_eV": 0.77, "range_eV": [0.71, 0.81], "filled_percent": 100, "on_the_dopant_percent": 59, "on_its_neighbours_percent": 17, "can_hold_electrons": 1}, {"spin": "majority", "mean_eV": 1.24, "range_eV": [1.12, 1.32], "filled_percent": 0, "on_the_dopant_percent": 53, "on_its_neighbours_percent": 14, "can_hold_electrons": 2}], "dopant's_own_levels": [{"shell": "d", "lies": "in the gap", "spin": "majority", "mean_eV": 0.77, "range_eV": [0.71, 0.81], "filled_percent": 100, "on_the_dopant_percent": 59}, {"shell": "d", "lies": "in the gap", "spin": "majority", "mean_eV": 1.25, "range_eV": [1.12, 1.32], "filled_percent": 0, "on_the_dopant_percent": 53}, {"shell": "d", "lies": "in the conduction band", "spin": "minority", "mean_eV": 1.52, "range_eV": [1.28, 2.22], "filled_percent": 0, "on_the_dopant_percent": 40}], "energies_looked_at_eV": [-1.2, 3.9]}, "TASK, a meta-GGA made for band gaps": {"k_mesh": "4×4×4, shifted off Γ", "spin": "It was started with a moment, and the array's moments are all parallel. An edge's level is the two spins' mean.", "outcome": "It gives no free carriers.", "moment_bohr_magnetons": {"cell": 1.0, "in_the_dopant's_sphere": 0.71, "in_its_neighbours'": -0.04}, "undoped_gap_eV": 1.941, "conduction_edge": {"note": "It isn't well defined, since the dopant spreads its weight over levels that lie well apart.", "split_in_the_majority_spin_between": [{"shift_eV": -0.474, "weight_percent": 22}, {"shift_eV": 0.066, "weight_percent": 54}]}, "valence_edge": {"shift_eV": -0.004, "weight_kept_percent": 100, "on_the_dopant_percent": 0.0, "minority_spin_over_majority_eV": 0.0}, "gap_between_the_cell's_filled_and_empty_bands_at_the_k_points_run_eV": 0.43, "impurity_bands_in_the_gap": [{"spin": "majority", "mean_eV": 1.0, "range_eV": [0.95, 1.03], "filled_percent": 100, "on_the_dopant_percent": 62, "on_its_neighbours_percent": 17, "can_hold_electrons": 1}, {"spin": "majority", "mean_eV": 1.54, "range_eV": [1.46, 1.59], "filled_percent": 0, "on_the_dopant_percent": 61, "on_its_neighbours_percent": 15, "can_hold_electrons": 2}], "dopant's_own_levels": [{"shell": "d", "lies": "in the gap", "spin": "majority", "mean_eV": 1.0, "range_eV": [0.95, 1.03], "filled_percent": 100, "on_the_dopant_percent": 62}, {"shell": "d", "lies": "in the gap", "spin": "majority", "mean_eV": 1.55, "range_eV": [1.46, 1.59], "filled_percent": 0, "on_the_dopant_percent": 61}, {"shell": "d", "lies": "in the conduction band", "spin": "minority", "mean_eV": 2.06, "range_eV": [1.81, 2.65], "filled_percent": 0, "on_the_dopant_percent": 41}], "energies_looked_at_eV": [-1.2, 4.5]}, "LAK, a meta-GGA made for gaps and bonding": {"k_mesh": "4×4×4, shifted off Γ", "spin": "It was started with a moment, and the array's moments are all parallel. An edge's level is the two spins' mean.", "outcome": "It gives no free carriers.", "moment_bohr_magnetons": {"cell": 1.0, "in_the_dopant's_sphere": 0.65, "in_its_neighbours'": 0.02}, "undoped_gap_eV": 1.62, "conduction_edge": {"note": "It isn't well defined, since the dopant spreads its weight over levels that lie well apart.", "split_in_the_majority_spin_between": [{"shift_eV": -0.296, "weight_percent": 30}, {"shift_eV": 0.064, "weight_percent": 47}]}, "valence_edge": {"shift_eV": -0.005, "weight_kept_percent": 100, "on_the_dopant_percent": 0.0, "minority_spin_over_majority_eV": 0.001}, "gap_between_the_cell's_filled_and_empty_bands_at_the_k_points_run_eV": 0.528, "impurity_bands_in_the_gap": [{"spin": "majority", "mean_eV": 0.75, "range_eV": [0.69, 0.78], "filled_percent": 100, "on_the_dopant_percent": 62, "on_its_neighbours_percent": 17, "can_hold_electrons": 1}, {"spin": "majority", "mean_eV": 1.43, "range_eV": [1.31, 1.5], "filled_percent": 0, "on_the_dopant_percent": 56, "on_its_neighbours_percent": 13, "can_hold_electrons": 2}], "dopant's_own_levels": [{"shell": "d", "lies": "in the gap", "spin": "majority", "mean_eV": 0.75, "range_eV": [0.7, 0.78], "filled_percent": 100, "on_the_dopant_percent": 62}, {"shell": "d", "lies": "in the gap", "spin": "majority", "mean_eV": 1.43, "range_eV": [1.31, 1.5], "filled_percent": 0, "on_the_dopant_percent": 57}, {"shell": "d", "lies": "in the conduction band", "spin": "minority", "mean_eV": 1.66, "range_eV": [1.5, 1.74], "filled_percent": 0, "on_the_dopant_percent": 44}], "energies_looked_at_eV": [-1.2, 4.1]}, "no_result": {"HSE06": "It wasn't run in this cell."}, "agreement": "The methods agree on the number of free carriers."}, "run_times": ["PBEsol relaxation of a doped cell in VASP, 6 runs (72 atoms): 631 to 2,042 s each on 16 vCPUs (AMD EPYC, Intel Xeon).", "r²SCAN+rVV10 relaxation of a doped cell in VASP, 7 runs (72 atoms): 851 to 11,864 s each on 32 vCPUs (AMD EPYC, Intel Xeon).", "r²SCAN+rVV10 stress of the doped cell in VASP (72 atoms): 2,521 s on 32 vCPUs (AMD EPYC).", "r²SCAN+rVV10 stress of the undoped cell in VASP (72 atoms): 2,030 s on 32 vCPUs (AMD EPYC).", "r²SCAN bands of the doped cell in VASP (72 atoms): 3,624 s on 32 vCPUs (AMD EPYC).", "r²SCAN bands of the undoped cell in VASP (72 atoms): 1,160 s on 32 vCPUs (AMD EPYC).", "TASK bands of the doped cell in VASP (72 atoms): 3,780 s on 32 vCPUs (AMD EPYC).", "TASK bands of the undoped cell in VASP (72 atoms): 1,095 s on 32 vCPUs (Intel Xeon).", "LAK bands of the doped cell in VASP (72 atoms): 2,592 s on 32 vCPUs (AMD EPYC).", "LAK bands of the undoped cell in VASP (72 atoms): 803 s on 32 vCPUs (Intel Xeon)."]}